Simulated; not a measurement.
{"formula": "V3Al2N", "space_group": "P4_132", "property": "orbital make-up of the electronic states", "method": {"name": "r²SCAN, with Löwdin's projections of the states", "program": "our DFT code", "known_error": "In our tests on 61 crystals, our DFT code and VASP agreed within 0.05 eV on a centre and 1 point on a share nine times in ten, but another choice of orbitals often changes a share by 10 to 60% of itself, and typically moves a centre by 0.1 eV, or by 0.3 for an early metal's d and 0.7 for a metal's p."}, "notes": ["Our DFT code projects the states on free atoms' orbitals, made orthogonal by Löwdin's method, and our own script averages over energy, so counts and shares are approximate.", "A shell's centre is the mean energy of the middle 80% of its filled states, over all its element's atoms, and its marks are the means around their 10% and 90% points. Its count includes its share of the bonds, so a formally empty shell has one too.", "What a shell has below the lowest energy that is counted, as in the 2s bands of N, O and F, is left out, so its count can be short.", "Energies are from the Fermi level, and states are counted down to −12 eV. A shell may have gaps between its marks, so its centre is a mean and needn't be a level. Weight in a distant band can pull a mark far out, and the centre too.", "Densities of states are of both spins, and are converged to about 5%, except beside narrow peaks and in dips. Those at the Fermi level are averaged over about 0.1 eV, so beside a steep edge they take in its tail.", "The rest of the states lies in shells that aren't named, such as most elements' outer s, or in no orbital, as between the atoms. Most metals' empty p shells aren't projected on, so their neighbours' counts and shares take in part of that weight."], "structure": {"cell": {"a": 6.588}, "sites": [["V", "12d", 0.125, 0.2068, 0.4568], ["Al", "8c", 0.07, 0.07, 0.07], ["N", "4a", 0.375, 0.375, 0.375]], "relaxed_in": "r²SCAN", "starting_structure": "a calculated one from the Alexandria database"}, "values": {"filled_shells": {"V 3d": {"electrons_per_atom": 3.9, "centre_eV": -2.19, "lower_mark_eV": -5.7, "upper_mark_eV": -0.5}, "Al 3p": {"electrons_per_atom": 2.4, "centre_eV": -3.8, "lower_mark_eV": -7.5, "upper_mark_eV": -1.6}, "N 2p": {"electrons_per_atom": 4.1, "centre_eV": -5.71, "lower_mark_eV": -7.1, "upper_mark_eV": -3.8}}, "states_at_the_fermi_level_per_eV_per_atom": 0.39, "mean_states_per_eV_per_atom_in_ranges_from_the_fermi_level": {"−1.5 to 0 eV": 0.56, "−0.3 to 0 eV": 0.57, "0 to 0.3 eV": 0.48, "0 to 1.5 eV": 0.96}, "shares_at_the_fermi_level_percent": {"V 3d": 87, "Al 3p": 5, "N 2p": 2, "the rest": 6}, "states_at_the_fermi_level_per_eV_per_atom_of_its_element": {"V 3d": 0.68, "Al 3p": 0.059, "N 2p": 0.053}}, "ground_state": {"method": "r²SCAN", "program": "our DFT code", "energy_above_hull_meV_per_atom": 33, "magnetic_order": "none"}, "notes_on_the_results": {"notes": ["Within 1.5 eV of the Fermi level the density of states, per eV and atom and averaged over about 0.1 eV, is highest (1.62) at +1.10 eV. It stays above half of that from +0.53 to +1.33 eV. Within 1.5 eV of the Fermi level it is lowest (0.23) at −0.80 eV."]}, "run_times": {"this_property": ["Our DFT code, r²SCAN single point with density of states (24 atoms, 6×6×6 k-mesh, 10×10×10 k-mesh for the density of states): 35 s on 16 vCPUs (AMD EPYC)."]}}